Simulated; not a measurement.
{"title": "First ligand exchange, on β-Si₃N₄(0001) with 6.0 NH₂ and 6.0 NH per nm²: B(OEt)₃ binds at N–H and loses OEt as EtOH", "sort": "first ligand exchange", "process": "Steps of this sort occur in a precursor's half-cycle of atomic layer deposition. These molecules and this surface are one of many combinations that were calculated for comparison, and need not be a working process.", "equation": "N–H* + B(OEt)₃ → N–B(OEt)₂* + EtOH", "notation": "A star marks what is bound to the surface. OEt is ethoxo.", "surface": "β-Si₃N₄(0001) with 6.0 NH₂ and 6.0 NH per nm²", "molecules": ["B(OEt)₃, triethoxyborane (TEB)", "EtOH, ethanol"], "series": [{"series": "on several surfaces: B(OEt)₃ binds at X–H and loses OEt as EtOH", "what_changes": "the surface", "here": "β-Si₃N₄(0001) with 6.0 NH₂ and 6.0 NH per nm²"}, {"series": "on β-Si₃N₄(0001) with 6.0 NH₂ and 6.0 NH per nm²: M(OEt)₃ binds at N–H and loses OEt as EtOH", "what_changes": "the central atom M", "here": "B"}, {"series": "on β-Si₃N₄(0001) with 6.0 NH₂ and 6.0 NH per nm²: BL₃ binds at N–H and loses L as HL", "what_changes": "the ligand L", "here": "OEt"}], "method": {"slab": "The slab was cut from the bulk crystal, with five atomic planes. Its lowest layers are held at the bulk's places, and their cut bonds are capped with H. Its top was annealed with the learned potential PET-MAD-S 1.6, and r²SCAN+rVV10 then chose among several forms. The cell has r²SCAN+rVV10's own lattice constants. The crystal's own narrow channels run straight through the slab, to its held back. For this record DFT relaxed all but the 60 held atoms of the slab's 159 (Si₄₅N₆₉H₄₅), in a periodic cell of 13.16 by 13.16 Å at 120° (1.50 nm²) that is 27.5 Å high. Any DFT that went into making the slab beforehand, as for its lattice constants, was done in our DFT code, another plane-wave PAW code.", "dft": "Plane-wave PAW DFT in VASP 6.6.1, with a cutoff of 500 eV, the Γ point alone, Gaussian smearing of 0.01 eV and a dipole correction. Each gas is one molecule in a box, at the same cutoff. The PAW datasets are VASP's B_GW, C_GW_new, H_GW, N_GW_new, O_GW_new and Si, whose projectors are applied in real space on slabs. Structures were converged on r²SCAN+rVV10's own forces, to 0.03 eV/Å unless a doubt says otherwise, by our optimiser, in which a learned potential only chooses the next point. Each energy is then a single point from a fresh start, with its total moment held at a whole number. Where a closed shell on a slab had orbitals that polarise easily, or a narrow gap, a start with opposed moments was tried too, and a triplet if that won, if the gap was narrow or, in r²SCAN+rVV10, if one atom had filled and empty levels close together. A molecule with a small gap was tried at other total moments. Other methods began from r²SCAN+rVV10's moments, and on a slab kept an open shell's total. The lowest state is given, and that search can miss a lower one. The values in HSE06-D3(BJ), rev-vdW-DF2 and RPBE are such single points on r²SCAN+rVV10's structures, and not those methods' own minima or saddles. RPBE has no dispersion term, so can put a state that dispersion binds, as it does a large adsorbed molecule, far too high. Short launches in RPBE start each run, seed its spins, and print the charges of r²SCAN+rVV10's orbitals, which they then hold still. Their energies and forces, of which VASP can warn, aren't used.", "search": "Paths were searched with the potential PET-MAD (PET-MAD-S 1.6, learned from r²SCAN without spin), with D3(BJ) added. From 8 choices of reacting atoms it relaxed 275 poses with the bonds half made, tried to climb from 33 of them to saddles, and drove the bonds from 20 other starts, and found 42 paths, repeats included. The choices were of these sorts: at an NH₂ bonded to one Si, with that group's own hydrogen; at an NH bonded to two Si, with that group's own hydrogen; at an NH₂ bonded to one Si, with the proton of a neighbour, an NH bonded to two Si; at an NH bonded to two Si, with the proton of a neighbour, an NH₂ bonded to one Si. A second learned potential made 191 further searches for saddles and relaxed 200 poses of the adsorbed gas. The path that is given began as the second potential's proposal. 10 of the lowest paths were then tried in DFT. The record gives one that runs downhill from the gas if there is one, and otherwise the lowest, preferring those without side reactions. Each saddle has a negative curvature in DFT, and was followed down on both sides. A lower path, or another reaction altogether, may exist. Any barrier between the gas and the path's start wasn't searched for in DFT.", "clusters": "A value “on a cluster” is the slab's in HSE06-D3(BJ), plus the named method's less HSE06-D3(BJ)'s on C6H20BNO3Si, which is cut from each structure around the reacting atoms, with H on its 3 cut bonds. A gas is its own cluster. Those runs are PySCF's, all-electron and scalar-relativistic (X2C), with density fitting and no counterpoise correction. The functionals are in x2c-TZVPPall with added diffuse functions, and the VV10 and rVV10 terms are evaluated on densities that were converged without them. Whatever the cluster leaves out, such as most of a molecule's binding by dispersion, stays the hybrid's. As a test of the cut, the change from r²SCAN+rVV10 to HSE06-D3(BJ) in the barrier differs by 0.01 eV between cluster and slab, or 1% of that value. In six other cases, ωB97M-V's values on a cluster lay a mean 0.07 eV (6%) from its values on the whole slab in our DFT code, mostly binding more, and 0.19 eV (25%) for one adsorption.", "zero_point_terms": "They are harmonic, from the vibrations of 11 atoms at and around the reacting bonds, with all the others held. Each is for r²SCAN+rVV10's own states, and needn't suit a method whose value is between others. None is given for a value whose free molecule isn't wholly among those atoms. DFT's are from central differences of 0.03 Å, which soften the turning of an X–H, so that a free H₂'s or HF's reads up to about 200i cm⁻¹. "}, "known_errors": ["This sort of step missed our check against measurements. Against 4 measured apparent activation energies, of silanes with silica's OH and of water with Al–CH₃, with zero-point terms added, r²SCAN+rVV10 was off by 0.27 eV on average (31% of their mean size), and too low in 2. On the same structures the error was 0.26 eV (30%) in HSE06-D3(BJ), 0.28 eV (33%) in rev-vdW-DF2, 0.48 eV (56%) in RPBE. Of 5 differences over 0.3 eV between those cases, r²SCAN+rVV10 had the right sign in 3, and was off by 0.45 eV (55%) on average. One reference was measured in supercritical CO₂, and one is our slope through two measured rates. No barrier of a metal precursor, or on a nitride, was checked. As a rough test of energies, one molecule's ligand exchanges in r²SCAN+rVV10 released this share of a whole cycle's measured heat, which includes the film's condensation: 72% for Al₂O₃. These checks, and any counts of repeated searches, are from calculations in our DFT code, another code. On our DFT code's structures for 81 cases, VASP's barriers and energies differed from that code's by a mean 0.016 eV in r²SCAN+rVV10 (1.4% of their mean size), by 0.009 eV or less in HSE06-D3(BJ) and RPBE (under 1%), and by 0.031 eV in rev-vdW-DF2 (3%). In the 38 quickest of 64 cases that were repeated whole, r²SCAN+rVV10's values differed by a median 0.013 eV (1%). But three of those searches ended with another path or site, and had values up to fourfold, or 1.5 eV, apart.", "In 97 random steps of this kind, searched with one potential, a second search with twice the tries found a path more than 0.1 eV lower, or one with no barrier, in 16, where barriers averaged 0.9 eV. Three slower ones hadn't ended, and neither search can find a mechanism that wasn't among its routes.", "In our DFT code, a finer k-mesh moved barriers and reaction energies by under 0.01 eV on average (under 1%), and by 0.17 eV at most.", "Energies are electronic ones, extrapolated to no smearing, with no zero-point, thermal or entropy terms and no spin–orbit coupling. They hold for this slab and coverage, and the slab's size wasn't varied for this case."], "reacting_bonds": {"site_and_mechanism": "at an NH₂ bonded to one Si, with that group's own hydrogen", "bonds_to_form": ["H137–O171", "B160–N134"], "bonds_to_break": ["N134–H137"], "bonds_free_to_break_or_stay": ["B160–O171"]}, "outcome": "One saddle was found on the path.", "values": [{"quantity": "barrier", "definition": "The energy of the saddle less that of the adsorbed complex. The path itself starts 0.23 eV above the latter, and no barrier between those two was calculated.", "eV": {"r²SCAN+rVV10": 1.29, "HSE06-D3(BJ)": 1.31, "rev-vdW-DF2": 1.23, "RPBE": 1.58, "ωB97M-V on a cluster": 1.39}, "agreement": "The slab's 3 methods with dispersion span 0.08 eV, or 6% of r²SCAN+rVV10's value.", "zero_point_term_to_add_eV": {"r²SCAN+rVV10": -0.11}}, {"quantity": "saddle's energy from the gas", "definition": "The energy of the saddle less that of the reactants apart. It's negative where the saddle lies below the gas's level.", "eV": {"r²SCAN+rVV10": 0.51, "HSE06-D3(BJ)": 0.53, "rev-vdW-DF2": 0.55, "RPBE": 1.99, "ωB97M-V on a cluster": 0.63}, "agreement": "The slab's 3 methods with dispersion agree on the sign, and span 0.04 eV, or 8% of r²SCAN+rVV10's value. RPBE, without dispersion, has the same sign as r²SCAN+rVV10."}, {"quantity": "reverse barrier", "definition": "The energy of the saddle less that of the path's end.", "eV": {"r²SCAN+rVV10": 0.95, "HSE06-D3(BJ)": 0.97, "rev-vdW-DF2": 0.9, "RPBE": 1.1, "ωB97M-V on a cluster": 1.03}, "agreement": "The slab's 3 methods with dispersion span 0.07 eV, or 7% of r²SCAN+rVV10's value.", "zero_point_term_to_add_eV": {"r²SCAN+rVV10": -0.11}}, {"quantity": "largest rise", "definition": "Each method's own largest rise from one state to a later one, between the reactants and the products, among the states that it calculated. In r²SCAN+rVV10 it's from the adsorbed complex to the saddle.", "eV": {"r²SCAN+rVV10": 1.29, "HSE06-D3(BJ)": 1.31, "rev-vdW-DF2": 1.23, "RPBE": 1.99, "ωB97M-V on a cluster": 1.39}, "agreement": "The slab's 3 methods with dispersion span 0.08 eV, or 6% of r²SCAN+rVV10's value.", "zero_point_term_to_add_eV": {"r²SCAN+rVV10": -0.11}}, {"quantity": "adsorption energy", "definition": "The energy of the adsorbed complex less that of the reactants apart. It's negative where the gas binds, before it reacts. Only places near the reacting sites were searched.", "eV": {"r²SCAN+rVV10": -0.78, "HSE06-D3(BJ)": -0.78, "rev-vdW-DF2": -0.68, "RPBE": 0.41, "ωB97M-V on a cluster": -0.77}, "agreement": "The slab's 3 methods with dispersion agree on the sign, and span 0.10 eV, or 13% of r²SCAN+rVV10's value. RPBE, without dispersion, has the opposite sign to r²SCAN+rVV10."}, {"quantity": "reaction energy", "definition": "The energy of the products apart less that of the reactants apart. It's negative where the step releases energy. The surface after was relaxed from this path's end, and may not be in its lowest form.", "eV": {"r²SCAN+rVV10": 0.07, "HSE06-D3(BJ)": -0.01, "rev-vdW-DF2": 0.1, "RPBE": 0.66, "ωB97M-V on a cluster": 0.04}, "agreement": "The slab's 3 methods with dispersion lie on both sides of zero, and span 0.11 eV. RPBE, without dispersion, has the same sign as r²SCAN+rVV10."}, {"quantity": "reaction energy to the lowest product found", "definition": "The same equation's energy, to the lowest product of a separate search over sites and conformers, which a learned potential proposed and DFT relaxed. No path to that product was calculated. This case's series take this value. Its route or site, before it relaxed: at an NH₂ bonded to one Si, with that group's own hydrogen. In it N134 is bonded to H140, B160 and Si86; B160 is bonded to O179, O171 and N134.", "eV": {"r²SCAN+rVV10": -0.04, "HSE06-D3(BJ)": -0.12, "rev-vdW-DF2": 0.0, "RPBE": 0.63}, "agreement": "The slab's 3 methods with dispersion span 0.12 eV. RPBE, without dispersion, has the opposite sign to r²SCAN+rVV10."}, {"quantity": "reaction energy before anything leaves", "definition": "The energy of the path's end less that of the reactants apart.", "eV": {"r²SCAN+rVV10": -0.44, "HSE06-D3(BJ)": -0.45, "rev-vdW-DF2": -0.34, "RPBE": 0.89, "ωB97M-V on a cluster": -0.4}, "agreement": "The slab's 3 methods with dispersion agree on the sign, and span 0.11 eV, or 25% of r²SCAN+rVV10's value. RPBE, without dispersion, has the opposite sign to r²SCAN+rVV10."}, {"quantity": "desorption energy of what leaves", "definition": "The energy of the products apart less that of the path's end. It includes the surface's relaxation afterwards, and no barrier to it was searched for.", "eV": {"r²SCAN+rVV10": 0.51, "HSE06-D3(BJ)": 0.44, "rev-vdW-DF2": 0.45, "RPBE": -0.23, "ωB97M-V on a cluster": 0.44}, "agreement": "The slab's 3 methods with dispersion agree on the sign, and span 0.07 eV, or 14% of r²SCAN+rVV10's value. RPBE, without dispersion, has the opposite sign to r²SCAN+rVV10."}], "rate_constants": {"about": "log₁₀ of rates in s⁻¹ over one saddle at one site, by harmonic transition-state theory. Each takes its method's energies, and r²SCAN+rVV10's quantum vibrations of the atoms that the zero-point terms cover, with those under 50 cm⁻¹ raised to that. The spread is that of the methods with dispersion. It isn't the whole error, since tunnelling, other paths, anharmonic motion and the other atoms' entropy are left out. None is given where a barrier is too low for the theory, or from a molecule that the method binds by under 3kT. They haven't been checked against measurements, and aren't rates of growth or etching.", "tables": [{"of": "From the adsorbed complex over the saddle. The molecule can desorb instead, so this doesn't rank gases by how readily they react.", "rates": [{"celsius": 100, "log10_per_second": {"r²SCAN+rVV10": -3.5, "HSE06-D3(BJ)": -3.8, "rev-vdW-DF2": -2.8, "RPBE": null, "ωB97M-V on a cluster": -4.9}, "spread_in_decades": 2.1}, {"celsius": 200, "log10_per_second": {"r²SCAN+rVV10": -0.2, "HSE06-D3(BJ)": -0.4, "rev-vdW-DF2": 0.4, "RPBE": null, "ωB97M-V on a cluster": -1.3}, "spread_in_decades": 1.7}, {"celsius": 300, "log10_per_second": {"r²SCAN+rVV10": 2.0, "HSE06-D3(BJ)": 1.8, "rev-vdW-DF2": 2.5, "RPBE": null, "ωB97M-V on a cluster": 1.1}, "spread_in_decades": 1.4}, {"celsius": 400, "log10_per_second": {"r²SCAN+rVV10": 3.5, "HSE06-D3(BJ)": 3.4, "rev-vdW-DF2": 3.9, "RPBE": null, "ωB97M-V on a cluster": 2.8}, "spread_in_decades": 1.1}]}, {"of": "Backwards from the path's end over the saddle. The molecule can desorb instead, so this doesn't rank gases by how readily they react.", "rates": [{"celsius": 100, "log10_per_second": {"r²SCAN+rVV10": 1.1, "HSE06-D3(BJ)": 0.7, "rev-vdW-DF2": 1.8, "RPBE": null, "ωB97M-V on a cluster": 0.0}, "spread_in_decades": 1.8}, {"celsius": 200, "log10_per_second": {"r²SCAN+rVV10": 3.5, "HSE06-D3(BJ)": 3.2, "rev-vdW-DF2": 4.0, "RPBE": null, "ωB97M-V on a cluster": 2.7}, "spread_in_decades": 1.3}, {"celsius": 300, "log10_per_second": {"r²SCAN+rVV10": 5.0, "HSE06-D3(BJ)": 4.8, "rev-vdW-DF2": 5.5, "RPBE": null, "ωB97M-V on a cluster": 4.4}, "spread_in_decades": 1.1}, {"celsius": 400, "log10_per_second": {"r²SCAN+rVV10": 6.1, "HSE06-D3(BJ)": 6.0, "rev-vdW-DF2": 6.5, "RPBE": null, "ωB97M-V on a cluster": 5.6}, "spread_in_decades": 0.9}]}]}, "notes": ["HSE06-D3(BJ)'s exact exchange is on VASP's coarser grid (PRECFOCK = Fast). "], "states": {"about": "All of these are r²SCAN+rVV10's, unless a key names another method. An atom's number is its place in the cell, and a bonded neighbour is any atom within about 1.3 times the sum of the covalent radii, which at a saddle can be a mere contact. Energies count from the surface before the step, with any arriving gas far away. An imaginary wavenumber is from DFT's curvature along a direction that the optimiser's model gave, so its size is roughly a lower limit. Stiff vibrations are the harmonic ones above 1300 cm⁻¹, of the atoms around the reacting bonds alone. A slab's gap and edges are those of the whole thin slab at its k-points, surface states and underside included, so they aren't the material's own. Where a molecule has no bound empty level, its LUMO is a state of its box. The dipole is the whole cell's, and is positive where its positive end is on top. Bader's charges are from VASP's smooth valence density, in basins that critic2 found, and in tests lay up to 0.23 e from those of our DFT code (about 6% of Si's, and 10% of H's). ", "in_order": [{"state": "the surface before the step", "is": "a minimum", "lengths_Å": {"N134–H137": 1.01}, "stiff_vibrations_per_cm": [1526, 3502, 3602], "bonded_neighbours_Å": {"N134": "H140 1.01, H137 1.01, Si86 1.73", "H137": "N134 1.01"}, "bader_charges_e": {"N134": -1.65, "H137": 0.41}, "gap_eV": {"r²SCAN+rVV10": 3.7, "HSE06-D3(BJ)": 4.14}, "band_edges_from_the_vacuum_eV": {"r²SCAN+rVV10": {"highest_filled": -4.24, "lowest_empty": -0.54}, "HSE06-D3(BJ)": {"highest_filled": -4.87, "lowest_empty": -0.73}}, "dipole_e_Å": 0.75}, {"state": "the arriving gas", "is": "a molecule of BC₆H₁₅O₃", "lengths_Å": {"B160–O171": 1.37}, "stiff_vibrations_per_cm": [1347, 1386, 1424, 1505, 3027, 3073], "bonded_neighbours_Å": {"B160": "O179 1.37, O171 1.37, O163 1.37", "O171": "B160 1.37, C170 1.43"}, "bader_charges_e": {"B160": 2.36, "O171": -1.38}, "homo_lumo_gap_eV": {"r²SCAN+rVV10": 6.65, "HSE06-D3(BJ)": 7.22}}, {"state": "the adsorbed complex", "is": "a minimum off the path, the lowest that was found with the gas whole, which may lie at another site", "energy_eV": -0.78, "lengths_Å": {"B160–O171": 1.37, "O179–H145": 2.54, "O171–H154": 2.55}, "bonded_neighbours_Å": {"H145": "N144 1.01", "H154": "N151 1.01", "B160": "O171 1.37, O163 1.37, O179 1.37", "O171": "B160 1.37, C170 1.43", "O179": "B160 1.37, C178 1.43"}, "bader_charges_e": {"H145": 0.43, "H154": 0.43, "B160": 2.36, "O171": -1.37, "O179": -1.37, "sum over the atoms from the gas": -0.03}, "gap_eV": {"r²SCAN+rVV10": 3.77, "HSE06-D3(BJ)": 4.23}, "dipole_e_Å": 0.62}, {"state": "the path's start", "is": "a minimum", "energy_eV": -0.55, "lengths_Å": {"H137–O171": 2.3, "B160–N134": 1.68, "N134–H137": 1.02, "B160–O171": 1.45}}, {"state": "the saddle", "is": "a saddle", "energy_eV": 0.51, "lengths_Å": {"H137–O171": 1.19, "B160–N134": 1.57, "N134–H137": 1.35, "B160–O171": 1.7}, "angles_deg": {"N134–H137–O171": 128, "B160–O171–H137": 71, "H137–N134–B160": 72, "O171–B160–N134": 88}, "imaginary_wavenumber_per_cm": 1233, "stiff_vibrations_per_cm": [1384, 1427, 1505, 1872, 2987, 3034, 3286], "bonded_neighbours_Å": {"N134": "H140 1.03, H137 1.35, B160 1.57, Si86 1.76", "H137": "O171 1.19, N134 1.35", "B160": "O163 1.40, O179 1.41, O171 1.70, N134 1.57", "O171": "H137 1.19, C170 1.43, B160 1.70"}, "bader_charges_e": {"N134": -1.92, "H137": 0.57, "B160": 2.35, "O171": -1.27}, "gap_eV": {"r²SCAN+rVV10": 3.85, "HSE06-D3(BJ)": 4.28}, "dipole_e_Å": 0.57}, {"state": "the path's end", "is": "a minimum", "energy_eV": -0.44, "lengths_Å": {"H137–O171": 0.98, "B160–N134": 1.43, "N134–H137": 1.97, "B160–O171": 3.17}, "bonded_neighbours_Å": {"N134": "H140 1.03, B160 1.43, Si86 1.76", "H137": "O171 0.98", "B160": "O163 1.37, O179 1.38, N134 1.43", "O171": "H137 0.98, C170 1.42"}, "bader_charges_e": {"N134": -2.01, "H137": 0.63, "B160": 2.32, "O171": -1.22}, "gap_eV": {"r²SCAN+rVV10": 3.77, "HSE06-D3(BJ)": 4.18}, "dipole_e_Å": 0.69}, {"state": "the surface after the step", "is": "a minimum", "lengths_Å": {"B160–N134": 1.42}, "stiff_vibrations_per_cm": [1352, 1404, 3389], "bonded_neighbours_Å": {"N134": "H140 1.02, B160 1.42, Si86 1.73", "B160": "O163 1.38, O179 1.38, N134 1.42"}, "bader_charges_e": {"N134": -2.02, "B160": 2.32}, "gap_eV": {"r²SCAN+rVV10": 3.75, "HSE06-D3(BJ)": 4.21}, "band_edges_from_the_vacuum_eV": {"r²SCAN+rVV10": {"highest_filled": -4.39, "lowest_empty": -0.64}, "HSE06-D3(BJ)": {"highest_filled": -4.98, "lowest_empty": -0.77}}, "dipole_e_Å": 0.63}, {"state": "the leaving gas", "is": "a molecule of C₂H₆O", "lengths_Å": {"H137–O171": 0.96}, "stiff_vibrations_per_cm": [1429, 1511, 2962, 2994, 3808], "bonded_neighbours_Å": {"H137": "O171 0.96", "O171": "H137 0.96, C170 1.43"}, "bader_charges_e": {"H137": 0.61, "O171": -1.18}, "homo_lumo_gap_eV": {"r²SCAN+rVV10": 6.29, "HSE06-D3(BJ)": 6.94}}]}, "structures": {"about": "Positions in Å of the reacting groups and the atoms that hold them, with the vacuum along +z. The slab is periodic in its plane, so two bonded atoms may be printed a cell apart. The minima and saddles are r²SCAN+rVV10's.", "the path's start": "Si86 1.52 9.85 12.98; N134 1.89 8.88 14.45; H137 2.90 8.83 14.58; H140 1.62 7.92 14.21; B160 1.35 9.22 16.01; C161 1.28 5.97 17.82; C162 1.90 7.00 16.90; O163 0.93 7.96 16.56; H164 0.39 5.53 17.36; H165 1.99 5.17 18.05; H166 0.96 6.43 18.76; H167 2.30 6.51 16.00; H168 2.76 7.48 17.40; C169 3.91 11.33 17.78; C170 2.53 11.05 17.20; O171 2.53 9.76 16.64; H172 4.68 11.23 17.01; H173 3.96 12.34 18.20; H174 4.14 10.61 18.57; H175 1.78 11.14 18.00; H176 2.26 11.81 16.45; C177 -1.64 11.27 16.87; C178 -0.70 10.10 16.99; O179 0.22 10.11 15.90; H180 -1.11 12.22 16.96; H181 -2.40 11.23 17.66; H182 -2.16 11.26 15.91; H183 -1.25 9.15 17.00; H184 -0.15 10.14 17.95", "the saddle": "Si86 1.51 9.82 13.03; N134 1.93 8.94 14.49; H137 2.79 9.46 15.38; H140 2.03 7.95 14.24; B160 1.19 9.06 15.87; C161 1.23 5.84 17.71; C162 1.82 6.88 16.79; O163 0.85 7.87 16.54; H164 0.32 5.41 17.29; H165 1.95 5.03 17.89; H166 0.97 6.29 18.68; H167 2.14 6.41 15.84; H168 2.71 7.33 17.24; C169 4.06 11.26 17.62; C170 2.67 10.96 17.09; O171 2.64 9.65 16.54; H172 4.81 11.16 16.82; H173 4.11 12.27 18.02; H174 4.32 10.55 18.41; H175 1.94 11.01 17.90; H176 2.35 11.69 16.33; C177 -1.60 11.26 16.95; C178 -0.70 10.06 17.05; O179 0.18 10.05 15.92; H180 -1.03 12.19 17.02; H181 -2.33 11.25 17.78; H182 -2.15 11.26 16.01; H183 -1.28 9.13 17.06; H184 -0.11 10.07 17.98", "the path's end": "Si86 1.51 9.82 13.03; N134 1.88 8.90 14.48; H137 3.46 9.36 15.55; H140 2.09 7.93 14.21; B160 1.14 8.97 15.70; C161 1.80 5.97 17.74; C162 2.16 6.96 16.66; O163 1.23 8.04 16.71; H164 0.80 5.58 17.59; H165 2.51 5.13 17.75; H166 1.83 6.45 18.72; H167 2.13 6.48 15.67; H168 3.18 7.35 16.80; C169 4.88 11.09 17.87; C170 3.71 10.40 17.19; O171 4.22 9.61 16.13; H172 5.40 11.73 17.16; H173 4.54 11.70 18.70; H174 5.58 10.35 18.24; H175 3.17 9.77 17.92; H176 2.99 11.15 16.82; C177 -1.41 11.25 17.09; C178 -0.46 10.08 17.15; O179 0.30 10.04 15.93; H180 -0.87 12.20 17.05; H181 -2.04 11.26 17.98; H182 -2.06 11.18 16.21; H183 -1.01 9.14 17.26; H184 0.23 10.16 18.00"}, "run_times": ["search for the step's paths with the learned potential PET-MAD and D3(BJ) (184 atoms): 13,713 s on 16 vCPUs (AMD EPYC).", "first guesses at the step's saddles with the learned potential PET-MAD and D3(BJ) (184 atoms): 776 s on 16 vCPUs (AMD EPYC).", "searches for saddles and their ends with a learned potential, and not DFT, 3 runs (184 atoms): 56 to 575 s each on one shared H100.", "relaxations with a learned potential, and not DFT, 2 runs (175 to 184 atoms): 45 to 55 s each on one shared H100.", "checks of the proposed structures with the learned potential PET-MAD and D3(BJ), 2 runs (184 atoms): 75 to 1,430 s each on 8 vCPUs (AMD EPYC, Intel Xeon).", "search for the lowest product with the learned potential PET-MAD and D3(BJ) (184 atoms): 1,176 s on 16 vCPUs (AMD EPYC).", "single points of a molecule or a capped cluster in HSE06-D3(BJ), ωB97M-V, r²SCAN+rVV10, in a triple-zeta basis, in PySCF, 4 runs (7 to 25 atoms): 25 to 196 s each on 8 vCPUs (AMD EPYC, Intel Xeon).", "single points of a molecule or a capped cluster in HSE06-D3(BJ), ωB97M-V, r²SCAN+rVV10, in a triple-zeta basis, in PySCF, 3 runs (32 atoms): 206 to 244 s each on 16 vCPUs (AMD EPYC, Intel Xeon)."]}